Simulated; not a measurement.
{"formula": "Gd2W4O15", "space_group": "P-1", "property": "magnetic ground state among collinear orders", "method": {"name": "r²SCAN", "program": "dft", "known_error": "On compounds whose moments are Gd's in our tests, it told rightly whether a magnet has a net moment or is an antiferromagnet in 74 of 88, and gave a net moment to 14 of the 68 antiferromagnets. Its competing phases and elements may have used any of our builds. Put on one zero, their energies agreed within 0.13 meV per atom in nine of ten, but about one magnetic run in fifty ended in another state."}, "notes": ["The moments are spins alone, and a site's is that within a sphere whose radius is about 0.4 of its atom's shortest bond.", "A label such as Gd1 counts that element's sites, in the structure's order.", "The values with spin–orbit coupling rest on a further run, with no atom moved and the spins started along c. All the others leave it out.", "In a wide-gap oxide of Ti, V, Nb, Ta, Mo or W, the gap in r²SCAN is typically 0 to 15% below the measured edge of absorption, by our tests."], "caution": "Some of these results are doubtful; see the notes after them.", "values": {"magnetic_order": "antiferromagnetic", "kind_of_order_is_decided_in_this_method": false, "net_moment_μB_per_formula_unit": 0.0, "site_moments_μB": {"Gd1": [6.87, -6.87], "Gd2": [6.86, -6.86]}, "with_spin_orbit": {"sizes_of_spin_moments_μB": {"Gd": 6.84}}, "without_it_on_the_same_k_points": {"sizes_of_spin_moments_μB": {"Gd": 6.86}}, "list_of_orders": [{"order": "spins opposed in all of the Gd1–Gd2 pairs at 3.70 Å, none at 4.94 Å and all of the Gd2–Gd2 pairs at 6.22 Å", "energy_meV_per_magnetic_atom": -0.3}, {"order": "spins opposed in all of the Gd1–Gd2 pairs at 3.70 Å, none at 4.94 Å and none of the Gd2–Gd2 pairs at 6.22 Å", "energy_meV_per_magnetic_atom": -0.3}, {"order": "the ground state's order (spins opposed in all of the Gd1–Gd2 pairs at 3.70 Å and all at 4.94 Å)", "energy_meV_per_magnetic_atom": -0.3}, {"order": "parallel spins", "energy_meV_per_magnetic_atom": 0}]}, "structure": {"cell": {"a": 7.188, "b": 7.486, "c": 11.753, "alpha": 89.46, "beta": 83.36, "gamma": 83.78}, "sites": [["Gd", "2i", 0.1732, 0.0963, 0.2213], ["Gd", "2i", 0.2582, 0.5868, 0.78], ["W", "2i", 0.0666, 0.7662, 0.4811], ["W", "2i", 0.2206, 0.5816, 0.1274], ["W", "2i", 0.2715, 0.0813, 0.872], ["W", "2i", 0.4101, 0.3328, 0.4586], ["O", "2i", 0.0729, 0.4106, 0.181], ["O", "2i", 0.0882, 0.7338, 0.6296], ["O", "2i", 0.1164, 0.9684, 0.4054], ["O", "2i", 0.155, 0.9031, 0.8167], ["O", "2i", 0.1473, 0.7973, 0.1876], ["O", "2i", 0.1744, 0.2711, 0.5424], ["O", "2i", 0.1983, 0.1131, 0.0195], ["O", "2i", 0.1987, 0.578, 0.4135], ["O", "2i", 0.213, 0.6013, 0.9787], ["O", "2i", 0.2279, 0.2897, 0.8011], ["O", "2i", 0.3737, 0.2452, 0.324], ["O", "2i", 0.4202, 0.5021, 0.5998], ["O", "2i", 0.453, 0.5098, 0.1538], ["O", "2i", 0.4251, 0.827, 0.496], ["O", "2i", 0.4851, -0.0125, 0.1493]], "relaxed_in": "r²SCAN", "starting_structure": "a calculated one from the Materials Project"}, "ground_state": {"method": "r²SCAN", "program": "dft", "energy_above_hull_meV_per_atom": 29}, "notes_on_the_results": {"notes": ["By their coarse meshes of k-points, the list's energies can be several meV off.", "The lowest orders that were compared lie within 1 meV per magnetic atom of each other, so in this method the crystal would order only below about 10 K, if at all, unless other pairs of spins couple more strongly.", "The crystal's relaxation moved far from the starting structure.", "The magnetic order is undecided, since the lowest states are too close to rank with confidence. One of them has a net moment of 7.0 μB per formula unit, and the values are for another. Spins are opposed in all of the Gd1–Gd2 pairs at 3.70 Å and in all at 4.94 Å. The spins form alternating (0 1 −1) layers, 2.0 to 4.3 Å apart.", "This is the lowest state found from 34 collinear starts. The list's distances and energies, per Gd, are from rougher runs with fewer k-points, on the structure relaxed from parallel spins. With the full k-points, and relaxed only where that promised a gain, this state lies 0.3 meV per Gd below parallel spins. Relaxing this order promised next to no gain, so its structure is the one to which the parallel start relaxed. The list leaves out further states, from −0.3 up."]}}